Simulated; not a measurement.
{"formula": "YbNi4Au", "space_group": "F-43m", "property": "optical response and colour of a metal", "method": {"name": "r²SCAN", "program": "dft", "known_error": "In our tests on 21 metals, its reflectance near 633 nm missed the measured one by 4 percentage points in the median, but by 19 to 28 in copper, TiN and AuAl₂, and in an earlier test by 38 in VN."}, "notes": ["The spectrum is that of independent particles, without local fields or spin–orbit coupling. The free electrons' damping isn't calculated, but taken as 0.1 eV. The transitions between bands are smeared by 0.1 eV, and their lifetimes, which would smooth peaks and dips, are left out.", "A reflectance is a flat surface's at normal incidence, and the colour is that of its mirror reflection in daylight. They and ε are means over polarisations. The film is free-standing and has that mean ε, and the sunlight is AM1.5G. The sphere is far smaller than the wavelength, and a value for a range is a mean over photon energy.", "These are the figures of the magnetic order that is given, and can change much with that order. The plasma energy and colour can be far off if the moments are false. Correlation, which makes the electrons of a narrow f band heavier, is left out, so the real plasma energies are probably lower. r²SCAN misplaces the f levels of Yb, so the transitions from or to them are unreliable.", "The lowest plasmon is taken as the first energy at which ε₁ rises through zero with an ε₂ under 2, or under 5 if that zero is sharp. The strongest peak of energy loss can lie far higher. Over 8 eV ε₁ often grazes zero, so the plasmon can be many eV wide, and another zero could have counted. Its energy hasn't been tested against measurement.", "The remaining notes are on the crystal's structure and ground state.", "r²SCAN binds trivalent Yb too weakly, by about 0.6 eV for each Yb atom beyond its usual error, and divalent YbCl₂ by 0.4, in our tests against measurement. It also puts Yb's filled 4f levels too high, which narrows the gap of a compound of divalent Yb or closes it.", "r²SCAN can give a metal moments that are too large, or that the real one lacks, and can choose the wrong order."], "caution": "The crystal's structure or ground state is in some doubt; see the notes after the results.", "values": {"unscreened_plasma_energy_of_free_electrons_eV": 3.13, "lowest_plasmon_eV": 9.73, "interband_onset_eV": null, "reflectance_percent": {"450 nm": 60, "550 nm": 64, "633 nm": 65, "650 nm": 66}, "permittivity_at_633_nm": {"ε1": -10, "ε2": 23}, "interband_ε2": {"0.5 eV": 67, "0.75 eV": 47, "1 eV": 54, "1.25 eV": 40, "1.5 eV": 35, "2 eV": 22, "3 eV": 8.4, "5 eV": 6.0}, "plasmonic_quality_−ε1/ε2_at_633_nm": 0.43, "colour_CIELAB": {"L*": 84, "a*": -1, "b*": 4, "C*": 4}, "sunlight_absorbed_by_an_opaque_piece_percent": 36, "daylight_through_a_10_nm_film_percent": 22, "absorption_of_a_small_sphere_in_water_um2_per_um3": {"400 to 700 nm": 19, "700 to 1350 nm": 3.8}, "mean_interband_ε2_from_800_to_2500_nm": 47}, "structure": {"cell": {"a": 6.89}, "sites": [["Yb", "4a", 0, 0, 0], ["Ni", "16e", 0.6244, 0.6244, 0.6244], ["Au", "4c", 0.25, 0.25, 0.25]], "relaxed_in": "r²SCAN", "starting_structure": "a calculated one from the Materials Project"}, "ground_state": {"method": "r²SCAN", "program": "dft", "energy_above_hull_meV_per_atom": 67, "magnetic_order": "ferromagnetic", "kind_of_order_is_decided_in_this_method": false}, "notes_on_the_results": {"notes": ["The mean ε₁ first rises through zero at 0.75 eV, but with an ε₂ of 49 that is too damped to count as a plasmon. The lowest zero that is sharp, or has little loss, is the plasmon at 9.73 eV.", "Up to 8 eV, the mean ε₂ of the transitions between bands has a local peak of 7.5 at 6.2 eV. It is already over 1 at 0.3 eV, the lowest energy that is looked at, so no onset is given. A clear window, in which it stays under 1 just above the plasmon, is looked for only where the plasmon lies under 5 eV.", "The absorption of a small sphere of it in water has no strong, clear peak between 0.5 and 5 eV, but rises to 73 μm² per μm³ by 5 eV. The sphere's plasmon needs ε₁ near −3.5 and a small ε₂.", "The remaining notes are on the crystal's structure and ground state.", "The magnetic order is undecided, since the lowest states are too close to rank with confidence.", "Spin–orbit coupling takes the ground state's density of states at the Fermi level from 1.56 to 1.98 per eV per atom. So large a change may come from a sharp peak, and is then unreliable."]}, "run_times": {"this_property": ["r²SCAN single point with independent-particle optics (6 atoms, 10×10×10 k-mesh, 52 empty bands, spin-polarised): 7.6 min on 4 vCPUs (AMD EPYC)."]}}